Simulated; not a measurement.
{"series": "The ions of IrOFₙ, in the gas", "what_changes": "the number of F ligands, n", "about": "These values are gathered from the members' own records, and the series may have further members that aren't given here. A pair of members is compared in the methods that have both. The methods disagree on it if two put it in opposite orders, each by more than any stated margin, and it's otherwise too close to tell if one is within that margin. Signs are counted likewise. A percentage is null where the mean size is within the margin. Agreement between methods doesn't show that they're right.", "quantities": [{"quantity": "the vertical ionisation energy, in eV", "methods_and_checks": ["Single points in PySCF, in a triple-zeta basis with diffuse functions (quadruple zeta for CCSD(T)), on ωB97X-D3(BJ) structures, with a shared spin–orbit shift and, unless the value is vertical, zero-point energy. A member may never have been made. The check that follows covers only the members that are marked as within it. On 24 measured vertical ionisation energies of transition metals' compounds (d⁰ and d¹⁰ halides and oxides, metallocenes and two carbonyls), ωB97M-V is off by a mean of 0.22 eV (2.3%), which passes the limit of 5% that was set beforehand, as do its trends."], "members": [{"member": "IrO", "note": "The methods disagree on the spin of IrO: the doublet is lower in r²SCAN-D4, by up to 0.04 eV. The relaxed IrO is taken as the quartet in every method.", "ωB97M-V": 9.37, "PBE0-D3(BJ)": 9.28, "r²SCAN-D4": 9.15, "B2GP-PLYP-D3(BJ)": 9.45, "CCSD(T)": 9.28}, {"member": "IrOF", "ωB97M-V": 10.6, "PBE0-D3(BJ)": 10.58, "r²SCAN-D4": 10.6, "B2GP-PLYP-D3(BJ)": 10.62, "CCSD(T)": 10.67}, {"member": "IrOF2", "ωB97M-V": 10.83, "PBE0-D3(BJ)": 10.78, "r²SCAN-D4": 10.44, "B2GP-PLYP-D3(BJ)": 10.35, "CCSD(T)": 10.48}, {"member": "IrOF3", "note": "In the reference determinant of CCSD(T), IrOF3⁺ at the neutral's structure is a mixture of spins (⟨S²⟩ is 0.99, against 0.75 for a pure doublet), which makes CCSD(T) and B2GP-PLYP-D3(BJ) less sure.", "ωB97M-V": 11.93, "PBE0-D3(BJ)": 11.67, "r²SCAN-D4": 11.19, "B2GP-PLYP-D3(BJ)": 11.76, "CCSD(T)": 11.8}, {"member": "IrOF4", "note": "ωB97M-V is 0.48 eV from CCSD(T) for this value, so the main value is unsure. CCSD(T) is unsure, since its triples move it by 0.83 eV for this value.", "ωB97M-V": 12.14, "PBE0-D3(BJ)": 11.89, "r²SCAN-D4": 11.33, "B2GP-PLYP-D3(BJ)": 11.28, "CCSD(T)": 11.66}], "agreement": {"margin": 0.05, "all methods": {"on_each_member's_sign": {"agree": 5, "disagree": 0}, "on_each_pair's_order": {"agree": 8, "disagree": 2}}, "PBE0-D3(BJ) against ωB97M-V": {"on_each_member's_sign": {"agree": 5, "disagree": 0}, "on_each_pair's_order": {"agree": 10, "disagree": 0}, "mean_difference": -0.134, "mean_absolute_difference_as_percent_of_the_mean_size": 1.2, "mean_absolute_difference_in_changes_between_members_as_percent_of_their_mean_size": 9.9}, "r²SCAN-D4 against ωB97M-V": {"on_each_member's_sign": {"agree": 5, "disagree": 0}, "on_each_pair's_order": {"agree": 9, "disagree": 1}, "mean_difference": -0.432, "mean_absolute_difference_as_percent_of_the_mean_size": 3.9, "mean_absolute_difference_in_changes_between_members_as_percent_of_their_mean_size": 31.1}, "B2GP-PLYP-D3(BJ) against ωB97M-V": {"on_each_member's_sign": {"agree": 5, "disagree": 0}, "on_each_pair's_order": {"agree": 8, "disagree": 2}, "mean_difference": -0.282, "mean_absolute_difference_as_percent_of_the_mean_size": 2.9, "mean_absolute_difference_in_changes_between_members_as_percent_of_their_mean_size": 34.6}, "CCSD(T) against ωB97M-V": {"on_each_member's_sign": {"agree": 5, "disagree": 0}, "on_each_pair's_order": {"agree": 8, "disagree": 2}, "mean_difference": -0.196, "mean_absolute_difference_as_percent_of_the_mean_size": 2.0, "mean_absolute_difference_in_changes_between_members_as_percent_of_their_mean_size": 19.8}}}, {"quantity": "the adiabatic ionisation energy, in eV", "methods_and_checks": ["Single points in PySCF, in a triple-zeta basis with diffuse functions (quadruple zeta for CCSD(T)), on ωB97X-D3(BJ) structures, with a shared spin–orbit shift and, unless the value is vertical, zero-point energy. A member may never have been made. Each ion has the lowest form that any start reached. Other isomers weren't searched for, and may lie lower. The check that follows covers only the members that are marked as within it. On 23 measured adiabatic ionisation energies of transition metals' compounds (small oxides, carbonyls, Cp compounds and three monofluorides), ωB97M-V is off by a mean of 0.22 eV (2.9%), which passes the limit of 5% that was set beforehand, as do its trends."], "members": [{"member": "IrO", "note": "The methods disagree on the spin of IrO: the doublet is lower in r²SCAN-D4, by up to 0.04 eV. The relaxed IrO is taken as the quartet in every method.", "ωB97M-V": 9.36, "PBE0-D3(BJ)": 9.28, "r²SCAN-D4": 9.14, "B2GP-PLYP-D3(BJ)": 9.46, "CCSD(T)": 9.27}, {"member": "IrOF", "note": "In B2GP-PLYP-D3(BJ) the adiabatic ionisation energy is above the vertical one, by up to 0.16 eV in electronic energy, which a method's own lowest structures and states couldn't give. These are single points on ωB97X-D3(BJ)'s, so at least one of the two values is poor there. In the reference determinant of B2GP-PLYP-D3(BJ), IrOF⁺ is a mixture of spins (⟨S²⟩ is 0.90, against 0.75 for a pure doublet), which makes B2GP-PLYP-D3(BJ) less sure.", "ωB97M-V": 10.57, "PBE0-D3(BJ)": 10.54, "r²SCAN-D4": 10.59, "B2GP-PLYP-D3(BJ)": 10.81, "CCSD(T)": 10.69}, {"member": "IrOF2", "ωB97M-V": 10.53, "PBE0-D3(BJ)": 10.49, "r²SCAN-D4": 10.3, "B2GP-PLYP-D3(BJ)": 10.28, "CCSD(T)": 10.38}, {"member": "IrOF3", "ωB97M-V": 11.46, "PBE0-D3(BJ)": 11.26, "r²SCAN-D4": 11.05, "B2GP-PLYP-D3(BJ)": 11.63, "CCSD(T)": 11.52}, {"member": "IrOF4", "ωB97M-V": 11.59, "PBE0-D3(BJ)": 11.39, "r²SCAN-D4": 11.01, "B2GP-PLYP-D3(BJ)": 11.08, "CCSD(T)": 11.36}], "agreement": {"margin": 0.05, "all methods": {"on_each_member's_sign": {"agree": 5, "disagree": 0}, "on_each_pair's_order": {"agree": 8, "disagree": 1, "too_close_to_tell": 1}}, "PBE0-D3(BJ) against ωB97M-V": {"on_each_member's_sign": {"agree": 5, "disagree": 0}, "on_each_pair's_order": {"agree": 9, "disagree": 0, "too_close_to_tell": 1}, "mean_difference": -0.11, "mean_absolute_difference_as_percent_of_the_mean_size": 1.0, "mean_absolute_difference_in_changes_between_members_as_percent_of_their_mean_size": 9.3}, "r²SCAN-D4 against ωB97M-V": {"on_each_member's_sign": {"agree": 5, "disagree": 0}, "on_each_pair's_order": {"agree": 8, "disagree": 0, "too_close_to_tell": 2}, "mean_difference": -0.284, "mean_absolute_difference_as_percent_of_the_mean_size": 2.7, "mean_absolute_difference_in_changes_between_members_as_percent_of_their_mean_size": 25.8}, "B2GP-PLYP-D3(BJ) against ωB97M-V": {"on_each_member's_sign": {"agree": 5, "disagree": 0}, "on_each_pair's_order": {"agree": 8, "disagree": 1, "too_close_to_tell": 1}, "mean_difference": -0.05, "mean_absolute_difference_as_percent_of_the_mean_size": 2.4, "mean_absolute_difference_in_changes_between_members_as_percent_of_their_mean_size": 35.6}, "CCSD(T) against ωB97M-V": {"on_each_member's_sign": {"agree": 5, "disagree": 0}, "on_each_pair's_order": {"agree": 8, "disagree": 1, "too_close_to_tell": 1}, "mean_difference": -0.058, "mean_absolute_difference_as_percent_of_the_mean_size": 1.2, "mean_absolute_difference_in_changes_between_members_as_percent_of_their_mean_size": 16.9}}}, {"quantity": "the adiabatic electron affinity, in eV", "methods_and_checks": ["Single points in PySCF, in a triple-zeta basis with diffuse functions (quadruple zeta for CCSD(T)), on ωB97X-D3(BJ) structures, with a shared spin–orbit shift and, unless the value is vertical, zero-point energy. A member may never have been made. Each ion has the lowest form that any start reached. Other isomers weren't searched for, and may lie lower. The check that follows covers only the members that are marked as within it. On 36 measured adiabatic electron affinities of transition metals' compounds (mostly oxides and carbonyls, with only two halides), ωB97M-V is off by a mean of 0.20 eV (9.8%), which passes the limit of 12% that was set beforehand, as do its trends."], "members": [{"member": "IrO", "note": "The methods disagree on the spin of IrO: the doublet is lower in r²SCAN-D4, by up to 0.04 eV. The relaxed IrO is taken as the quartet in every method. The spin–orbit shift, which is only rough for a transition metal's ions, is 0.25 eV for this value.", "ωB97M-V": 1.89, "PBE0-D3(BJ)": 1.97, "r²SCAN-D4": 2.22, "B2GP-PLYP-D3(BJ)": 2.02, "CCSD(T)": 2.19}, {"member": "IrOF", "ωB97M-V": 2.49, "PBE0-D3(BJ)": 2.49, "r²SCAN-D4": 2.42, "B2GP-PLYP-D3(BJ)": 2.32, "CCSD(T)": 2.38}, {"member": "IrOF2", "ωB97M-V": 2.97, "PBE0-D3(BJ)": 2.86, "r²SCAN-D4": 2.81, "B2GP-PLYP-D3(BJ)": 2.82, "CCSD(T)": 2.94}, {"member": "IrOF3", "note": "The methods disagree on the spin of IrOF3⁻: the doublet is lower in B2GP-PLYP-D3(BJ), by up to 0.24 eV. The relaxed IrOF3⁻ is taken as the quartet in every method.", "ωB97M-V": 4.21, "PBE0-D3(BJ)": 4.12, "r²SCAN-D4": 3.95, "B2GP-PLYP-D3(BJ)": 3.8, "CCSD(T)": 4.01}, {"member": "IrOF4", "ωB97M-V": 4.64, "PBE0-D3(BJ)": 4.43, "r²SCAN-D4": 4.15, "B2GP-PLYP-D3(BJ)": 4.46, "CCSD(T)": 4.53}], "agreement": {"margin": 0.05, "all methods": {"on_each_member's_sign": {"agree": 5, "disagree": 0}, "on_each_pair's_order": {"agree": 10, "disagree": 0}}, "PBE0-D3(BJ) against ωB97M-V": {"on_each_member's_sign": {"agree": 5, "disagree": 0}, "on_each_pair's_order": {"agree": 10, "disagree": 0}, "mean_difference": -0.066, "mean_absolute_difference_as_percent_of_the_mean_size": 3.0, "mean_absolute_difference_in_changes_between_members_as_percent_of_their_mean_size": 9.6}, "r²SCAN-D4 against ωB97M-V": {"on_each_member's_sign": {"agree": 5, "disagree": 0}, "on_each_pair's_order": {"agree": 10, "disagree": 0}, "mean_difference": -0.13, "mean_absolute_difference_as_percent_of_the_mean_size": 8.1, "mean_absolute_difference_in_changes_between_members_as_percent_of_their_mean_size": 25.3}, "B2GP-PLYP-D3(BJ) against ωB97M-V": {"on_each_member's_sign": {"agree": 5, "disagree": 0}, "on_each_pair's_order": {"agree": 10, "disagree": 0}, "mean_difference": -0.156, "mean_absolute_difference_as_percent_of_the_mean_size": 6.4, "mean_absolute_difference_in_changes_between_members_as_percent_of_their_mean_size": 15.4}, "CCSD(T) against ωB97M-V": {"on_each_member's_sign": {"agree": 5, "disagree": 0}, "on_each_pair's_order": {"agree": 10, "disagree": 0}, "mean_difference": -0.03, "mean_absolute_difference_as_percent_of_the_mean_size": 4.6, "mean_absolute_difference_in_changes_between_members_as_percent_of_their_mean_size": 15.0}}}, {"quantity": "the peak of the total cross section for ionisation by electrons, in Å²", "methods_and_checks": ["The binary-encounter-Bethe (BEB) model, on PySCF's Hartree–Fock orbitals with its threshold moved to DFT's ionisation energy, or on G₀W₀'s levels from ωB97X-D3(BJ). Both have core potentials beyond Ne. On 1 measured peak cross section of a transition metal's compound, BEB on Hartree–Fock's levels is off by 0.30 Å² (2.0%), but that is too few to judge."], "members": [{"member": "IrO", "note": "The methods disagree on the spin of IrO: the doublet is lower in r²SCAN-D4, by up to 0.04 eV. The relaxed IrO is taken as the quartet in every method.", "BEB on Hartree–Fock's levels": 7.46, "BEB on G₀W₀'s levels": 8.83}, {"member": "IrOF", "BEB on Hartree–Fock's levels": 6.72, "BEB on G₀W₀'s levels": 8.04}, {"member": "IrOF2", "BEB on Hartree–Fock's levels": 7.42, "BEB on G₀W₀'s levels": 9.11}, {"member": "IrOF3", "BEB on Hartree–Fock's levels": 7.95, "BEB on G₀W₀'s levels": 9.84}, {"member": "IrOF4", "BEB on Hartree–Fock's levels": 8.57, "BEB on G₀W₀'s levels": 10.8}], "agreement": {"BEB on G₀W₀'s levels against BEB on Hartree–Fock's levels": {"on_each_member's_sign": {"agree": 5, "disagree": 0}, "on_each_pair's_order": {"agree": 9, "disagree": 1}, "mean_difference": 1.7, "mean_absolute_difference_as_percent_of_the_mean_size": 22.3, "mean_absolute_difference_in_changes_between_members_as_percent_of_their_mean_size": 55.3}}}, {"quantity": "the mean static electronic polarisability, in Å³", "methods_and_checks": ["ωB97M-V without its VV10 term, in PySCF, with all electrons in x2c-TZVPPall and diffuse functions. The polarisability is the electronic part alone, from the dipole in small static fields. The check that follows covers only the members that are marked as within it. On 16 measured polarisabilities (of hydrides, halides, three metallocenes and OsO4), ωB97M-V is off by a mean of 0.31 Å³ (3.6%), which passes the limit of 6% that was set beforehand, as do its trends."], "members": [{"member": "IrO", "note": "The methods disagree on the spin of IrO: the doublet is lower in r²SCAN-D4, by up to 0.04 eV. The relaxed IrO is taken as the quartet in every method.", "ωB97M-V": 6.28}, {"member": "IrOF", "ωB97M-V": 5.86}, {"member": "IrOF2", "ωB97M-V": 5.78}, {"member": "IrOF3", "ωB97M-V": 6.31}, {"member": "IrOF4", "ωB97M-V": 6.95}]}]}